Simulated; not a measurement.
{"formula": "NbFe2", "space_group": "P6_3/mmc", "property": "relaxed structure and ground state", "method": {"name": "revPBE+D3", "program": "dft", "in_general": "The crystal is relaxed with density functional theory in a plane-wave PAW code, using revPBE+D3, with spin. That is revPBE, a GGA functional, with the D3(BJ) correction for dispersion forces. DFT starts from a learned potential's guess (PET-MAD or PET-OMat) where that lies near the starting structure, and from the starting structure too where the guess goes far. A few collinear magnetic orders are tried wherever a moment survives, and the relaxation keeps the starting symmetry unless such an order lowers it. All this is at 0 K, for perfectly ordered crystals, without zero-point energy, spin–orbit coupling or a Hubbard U."}, "values": {"volume_Å3_per_atom": 12.39, "density_g_per_cm3": 9.14, "formation_energy_eV_per_atom": -0.171, "band_gap_eV": 0.0, "magnetic_order": "ferrimagnetic", "net_spin_moment_μB_per_formula_unit": 0.4, "largest_atomic_spin_moment_μB": 1.22}, "structure": {"cell": {"a": 4.706, "c": 7.751}, "sites": [["Nb", "4f", "1/3", "2/3", 0.0661], ["Fe", "2a", 0, 0, 0], ["Fe", "6h", 0.8292, 0.6584, 0.25]], "relaxed_in": "revPBE+D3", "starting_structure": "a calculated one from the Materials Project", "before_relaxation": {"space_group": "P6_3/mmc", "cell": {"a": 4.777, "c": 8.078}, "sites": [["Nb", "4f", "1/3", "2/3", 0.0669], ["Fe", "2a", 0, 0, 0], ["Fe", "6h", 0.8297, 0.6594, 0.25]]}}, "notes_on_the_results": {"notes": ["Relaxed NbFe₂: space group P6_3/mmc, 12 atoms in the primitive cell, 12.39 Å³ per atom, 9.14 g/cm³", "Neighbours: Nb has 12 Fe (6 at 2.75, 3 at 2.76 and 3 at 2.78 Å) and 4 Nb (1 at 2.85 and 3 at 2.90 Å). Fe1 has 6 Fe at 2.39 Å and 6 Nb at 2.76 Å [icosahedron]. Fe2 has 6 Fe (2 at 2.29, 2 at 2.39 and 2 at 2.41 Å) and 6 Nb (4 at 2.75 and 2 at 2.78 Å) [icosahedron].", "Formation energy: −0.171 eV per atom, from bcc Nb (space group Im-3m) and ferromagnetic bcc Fe (space group Im-3m).", "Magnetism: ferrimagnetic, with a net moment of 0.40 μB per formula unit (μ₀M = 0.125 T). Spins are parallel out to 2.29 Å, and opposed in all of the Fe1–Fe2 pairs at 2.39 Å and in none of the Fe2–Fe2 pairs at 2.41 Å. The moments within atomic spheres, whose radii are about 0.4 of each atom's shortest bond and so grow with it, are Nb −0.11, Fe1 −1.22, Fe2 0.78 μB.", "This is the lowest state found from 32 collinear starts. On the structure relaxed from parallel spins, rougher runs with fewer k-points give the states these energies in meV per Fe, by the share of pairs that are opposed: parallel (0.7 to 1.2 μB on Fe), 0; none of Fe2–Fe2 at 2.34 Å, half of Fe1–Fe2 at 2.38 Å and all of Fe2–Fe2 at 4.11 Å (0.8 to 1.3 μB on Fe), +1.5; none of Fe2–Fe2 at 2.34 Å and all at 4.11 Å (1.2 μB on only 3/4 of the Fe), +1.8; all of Fe2–Fe2 at 2.34 Å and all at 4.11 Å (1.1 μB on only half of the Fe), +11.2. The order that ends lowest has none of Fe2–Fe2 at 2.34 Å, all of Fe1–Fe2 at 2.38 Å and none of Fe2–Fe2 at 4.11 Å opposed. The list leaves out further states, from +1.8 up.", "Band gap (revPBE+D3): none, so it is a metal. The density of states at the Fermi level, averaged over about 0.1 eV, is 0.90 per eV per atom. Its spin polarisation is 14%, in favour of the majority spin."]}, "run_times": {"this_calculation": ["revPBE+D3 single point, 11 runs (12 atoms): from 5 s (320 k-points, light settings) to 77 s (320 k-points, spin-polarised, light settings) on 4 vCPUs, summing to 6.7 min.", "revPBE+D3 single point, 5 runs (spin-polarised): from 24 s (24 atoms, 160 k-points, light settings) to 39 s (24 atoms, 378 k-points) on 16 vCPUs, summing to 2.5 min.", "revPBE+D3 relaxation, 10 runs (spin-polarised): from 13 s (12 atoms, 847 k-points, 6 steps) to 1.7 min (12 atoms, 320 k-points, 5 steps) on 16 vCPUs, summing to 7.3 min.", "revPBE+D3 single point, 13 runs (12 atoms, spin-polarised): from 17 s (245 k-points, light settings) to 9.2 min (320 k-points, light settings) on 4 vCPUs, summing to 30 min.", "revPBE+D3 single point, 18 runs (spin-polarised): from 23 s to 4.5 min (both of those: 12 atoms, 320 k-points, light settings) on 16 vCPUs, summing to 33 min.", "revPBE+D3 single point, with its SCF unconverged (12 atoms, 320 k-points, spin-polarised, light settings): 1.8 min on 4 vCPUs (AMD EPYC).", "revPBE+D3 relaxation, 2 runs (12 atoms, 320 k-points, spin-polarised): 37 s (9 steps) and 96 s (6 steps) on 16 vCPUs (AMD EPYC).", "revPBE+D3 single point with band energies (12 atoms, 756 k-points, bands at 138 k-points, spin-polarised): 22 s on 16 vCPUs (Intel Xeon).", "s-dftd3, D3 dispersion energies at several volumes (12 atoms): 1 s on 4 vCPUs (Intel Xeon).", "Together these used 15 vCPU-hours."]}}